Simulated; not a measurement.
{"formula": "Ca3IrAg2", "space_group": "Cmmm", "property": "orbital make-up of the electronic states", "method": {"name": "r²SCAN, with Löwdin's projections of the states", "program": "our DFT code", "known_error": "In our tests on 61 crystals, our DFT code and VASP agreed within 0.05 eV on a centre and 1 point on a share nine times in ten, but another choice of orbitals often changes a share by 10 to 60% of itself, and typically moves a centre by 0.1 eV, or by 0.3 for an early metal's d and 0.7 for a metal's p."}, "notes": ["Our DFT code projects the states on free atoms' orbitals, made orthogonal by Löwdin's method, and our own script averages over energy, so counts and shares are approximate.", "A shell's centre is the mean energy of the middle 80% of its filled states, over all its element's atoms, and its marks are the means around their 10% and 90% points. Its count includes its share of the bonds, so a formally empty shell has one too.", "Energies are from the Fermi level, and states are counted down to −12 eV. A shell may have gaps between its marks, so its centre is a mean and needn't be a level. Weight in a distant band can pull a mark far out, and the centre too.", "Densities of states are of both spins, and are converged to about 5%, except beside narrow peaks and in dips. Those at the Fermi level are averaged over about 0.1 eV, so beside a steep edge they take in its tail.", "The empty d shell of Ca is projected on for the shares, and not for the counts.", "The d shell of Ca is wide enough to take in part of the neighbours' states, so its weight at the Fermi level can be too high.", "These states are calculated without spin–orbit coupling, which would split Ir 5d."], "caution": "Some of these results are doubtful; see the notes after them.", "values": {"filled_shells": {"Ir 5d": {"electrons_per_atom": 8.8, "centre_eV": -1.75, "lower_mark_eV": -2.5, "upper_mark_eV": -1.1}, "Ag 4d": {"electrons_per_atom": 9.9, "centre_eV": -5.11, "lower_mark_eV": -5.4, "upper_mark_eV": -4.8}}, "states_at_the_fermi_level_per_eV_per_atom": 0.35, "mean_states_per_eV_per_atom_in_ranges_from_the_fermi_level": {"−1.5 to 0 eV": 0.49, "−0.3 to 0 eV": 0.3, "0 to 0.3 eV": 0.5, "0 to 1.5 eV": 0.55}, "shares_at_the_fermi_level_percent": {"Ca 3d": 37, "Ir 5d": 15, "Ag 4d": 2, "the rest": 46}, "states_at_the_fermi_level_per_eV_per_atom_of_its_element": {"Ca 3d": 0.26, "Ir 5d": 0.31, "Ag 4d": 0.02}}, "structure": {"cell": {"a": 5.013, "b": 15.035, "c": 7.301}, "sites": [["Ca", "4k", 0, 0, 0.2329], ["Ca", "8n", 0, 0.3263, 0.2251], ["Ir", "4i", 0, 0.1609, 0], ["Ag", "2b", 0.5, 0, 0], ["Ag", "2c", 0.5, 0, 0.5], ["Ag", "4j", 0, 0.1635, 0.5]], "relaxed_in": "r²SCAN", "starting_structure": "a calculated one from the Alexandria database"}, "ground_state": {"method": "r²SCAN", "program": "our DFT code", "energy_above_hull_meV_per_atom": 69, "magnetic_order": "none"}, "notes_on_the_results": {"notes": ["Within 1.5 eV of the Fermi level the density of states, per eV and atom and averaged over about 0.1 eV, is highest (2.06) at the lower end of that range. Within 1.5 eV of the Fermi level it is lowest (0.29) at −0.20 eV.", "The rest of the states lies in shells that aren't named, such as most elements' outer s, or in no orbital, as between the atoms. At the Fermi level it is so large that the named shells are a poor description. Most metals' empty p shells aren't projected on, so their neighbours' counts and shares take in part of that weight."]}, "run_times": {"this_property": ["Our DFT code, r²SCAN single point with density of states, 2 runs (12 atoms, 320 k-points, 1,764-point k-mesh for the density of states): 31 to 92 s each on 16 vCPUs.", "Of these, the runs added for the analysis of the shells (methods run: r²SCAN) used 8.3 vCPU-minutes.", "Of these, the runs added for the analysis of the Fermi level (methods run: r²SCAN) used 25 vCPU-minutes.", "A calculation may also rest on runs that weren't added for it."]}}